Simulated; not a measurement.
{"property": "energy of a planar fault", "host": "ZnS", "host_structure": "zinc-blende", "fault": "intrinsic stacking fault on (1 1 1)", "condition": "−3% of normal strain", "series": ["The intrinsic stacking fault on (1 1 1) in zinc-blende ZnS, by normal strain"], "definition": "The energy is the excess over the perfect crystal, for each unit of the fault's area. The strain lies along the normal, with the plane's lattice held. Every functional's energy is at r²SCAN's constant normal stress, and counts the work done against that, which is most of the strain's effect, so their agreement on it says little.", "method": "r²SCAN, with plane waves and PAW, in a periodic cell of 34 atoms with no vacuum, and one fault in its 51 Å. The stacking defines the structure, so none was searched for. The atoms and the cell relaxed along the normal, keeping the threefold symmetry. The plane waves faded out smoothly about a cutoff of 360 eV, with Gaussian smearing of 0.01 eV, and energies are taken to zero width. It was relaxed on 7×7×1 k-points, and its energy is on 12×12×1. The DFT code's search for lower electronic states ran on each final structure, and included magnetic ones. HSE06, PBEsol and LDA repeated it as single points on r²SCAN's structures, at 300, 300 and 300 eV. The structures were scaled by 0.994 for PBEsol and 0.983 for LDA, which brings the pure host to that functional's own volume. HSE06 took the coarser mesh, and its energies add r²SCAN's change from that to the finer one. TASK gave band edges alone. There is no spin–orbit coupling, and no vibration or temperature. Neighbours are listed out to 2.85 Å, or to 1.22 times the nearest one's distance if that is more.", "known_errors": "Against measured intrinsic, I2 and single Shockley faults in 20 semiconductors, the median error was 10% (6 mJ/m²) in r²SCAN, 11% in HSE06, 18% in PBEsol and 29% in LDA. r²SCAN missed by a factor of 1.7 to 4.6 in ZnO, where it was low, and in GaN, InN, BeO, ZnS and ZnSe, where it was high. Other stackings' energies weren't checked. Cells half as long again moved 14 faults' energies by 1.2 mJ/m² (0.5%) on average, and at most by 9 (2.5%). The effect of strain or of carriers hasn't been checked against measurements.", "fault_energy_mJ_per_m2": {"r2SCAN": 22.1, "HSE06": 11.4, "PBEsol": 22.2, "LDA": 27.0}, "agreement": "The methods agree on the sign. They span 15.6, or 75% of their mean size.", "band_edges": {"about": "These are one-electron levels of the repeated cell, with no exciton. Each shift is from the perfect crystal's edge, aligned by the atoms' potentials midway between faults, and a narrowing over the gap means that the bands overlap. r²SCAN looked for the edges at the crystal's valleys and along lines of the plane's zone, and the other functionals took its best k-points, which are in the cell's first two reciprocal vectors. A share is a level's within 4 Å of a fault's middle, where 18% of the atoms lie. A level that the fault binds weakly or repels depends on the faults' spacing, and on the field that their steps of potential leave between them. A shift away from the gap comes from the repetition, and a lone fault has none. Against 12 measured falls of an exciton's energy at stacking faults, HSE06's narrowing had a median error of 23% (0.03 eV). It was within 15% for six of seven faults in 4H-SiC and 78% too large for the (4,1) fault, and 31 to 52% too small in GaN, ZnO and GaAs. Other boundaries' levels weren't checked. Cells half as long again moved five narrowings by 0.02 eV (14%) on average, and more than doubled 3C-SiC's, which is polar.", "HSE06": {"perfect_gap_eV": 3.388, "narrowing_eV": -0.019, "last_filled_level": {"shift_eV": -0.008, "share_near_a_fault": 0.16, "k_in_the_plane": [0.0, 0.0]}, "first_empty_level": {"shift_eV": 0.011, "share_near_a_fault": 0.12, "k_in_the_plane": [0.0, 0.0]}}, "r2SCAN": {"perfect_gap_eV": 2.721, "narrowing_eV": -0.02, "last_filled_level": {"shift_eV": -0.008, "share_near_a_fault": 0.16, "k_in_the_plane": [0.0, 0.0]}, "first_empty_level": {"shift_eV": 0.012, "share_near_a_fault": 0.12, "k_in_the_plane": [0.0, 0.0]}}, "TASK": {"perfect_gap_eV": 3.888, "narrowing_eV": -0.021, "last_filled_level": {"shift_eV": -0.007, "share_near_a_fault": 0.15, "k_in_the_plane": [0.0, 0.0]}, "first_empty_level": {"shift_eV": 0.014, "share_near_a_fault": 0.1, "k_in_the_plane": [0.0, 0.0]}}, "agreement_on_the_narrowing": "The methods agree on the sign. They span 0.002, or 10% of their mean size."}, "rise_in_an_electron's_potential_energy_across_the_fault_towards_the_cation_face_eV": {"r2SCAN": 0.03, "HSE06": 0.038, "PBEsol": 0.025, "LDA": 0.014}, "at_the_fault_r2SCAN": {"energy_for_each_cell_of_the_plane_meV": 17.4, "area_of_that_cell_ang2": 12.58, "on_the_coarser_mesh_mJ_per_m2": 22.1, "expansion_along_the_normal_ang": 0.027, "layers_by_cubic_or_hexagonal_stacking": "cccccccchhccccccc", "nearest_inequivalent_atoms": [{"element": "S", "height_ang": -3.39, "stacking": "cubic", "neighbours_ang": "1 Zn at 2.301, 3 Zn at 2.317", "bader_charge_e": -0.97}, {"element": "Zn", "height_ang": -2.67, "stacking": "hexagonal", "neighbours_ang": "1 S at 2.306, 3 S at 2.317", "bader_charge_e": 0.97}, {"element": "S", "height_ang": -0.36, "stacking": "hexagonal", "neighbours_ang": "1 Zn at 2.306, 3 Zn at 2.318", "bader_charge_e": -0.98}, {"element": "Zn", "height_ang": 0.36, "stacking": "hexagonal", "neighbours_ang": "1 S at 2.305, 3 S at 2.318", "bader_charge_e": 0.97}, {"element": "S", "height_ang": 2.67, "stacking": "hexagonal", "neighbours_ang": "1 Zn at 2.305, 3 Zn at 2.315", "bader_charge_e": -0.97}, {"element": "Zn", "height_ang": 3.39, "stacking": "cubic", "neighbours_ang": "1 S at 2.301, 3 S at 2.315", "bader_charge_e": 0.97}]}, "perfect_crystal_r2SCAN": {"space_group": "F-43m (216)", "unstrained_cell_to_which_the_indices_refer": {"a_ang": 5.39, "b_ang": 5.39, "c_ang": 5.39, "alpha": 90.0, "beta": 90.0, "gamma": 90.0}, "bulk_modulus_at_fixed_shape_and_sites_GPa": 79, "unstrained_gap_eV": 2.71, "stress_xx_yy_zz_GPa_tension_positive": [-1.5, -1.5, -4.5], "atoms": [{"element": "S", "neighbours_ang": "1 Zn at 2.301, 3 Zn at 2.315", "bader_charge_e": -0.97}, {"element": "Zn", "neighbours_ang": "1 S at 2.301, 3 S at 2.315", "bader_charge_e": 0.97}]}, "structure_r2SCAN": {"space_group": "P3m1 (156)", "cell_ang": [[3.812, 0.0, 0.0], [1.906, 3.301, 0.0], [0.0, 0.0, 51.345]], "atoms_ang": ["Zn 0.000 0.000 -0.013", "S 0.000 0.000 2.288", "Zn 3.812 2.201 3.006", "S 3.812 2.201 5.307", "Zn 1.906 1.100 6.025", "S 1.906 1.100 8.326", "Zn 0.000 0.000 9.043", "S 0.000 0.000 11.345", "Zn 3.812 2.201 12.062", "S 3.812 2.201 14.363", "Zn 1.906 1.100 15.081", "S 1.906 1.100 17.382", "Zn 0.000 0.000 18.100", "S 0.000 0.000 20.401", "Zn 3.812 2.201 21.118", "S 3.812 2.201 23.419", "Zn 1.906 1.100 24.143", "S 1.906 1.100 26.449", "Zn 3.812 2.201 27.177", "S 3.812 2.201 29.481", "Zn 1.906 1.100 30.201", "S 1.906 1.100 32.502", "Zn 0.000 0.000 33.220", "S 0.000 0.000 35.521", "Zn 3.812 2.201 36.238", "S 3.812 2.201 38.540", "Zn 1.906 1.100 39.257", "S 1.906 1.100 41.558", "Zn 0.000 0.000 42.276", "S 0.000 0.000 44.577", "Zn 3.812 2.201 45.295", "S 3.812 2.201 47.596", "Zn 1.906 1.100 48.313", "S 1.906 1.100 50.615"]}, "run_times": ["r²SCAN relaxation of the perfect crystal, in the DFT code (2 atoms): 7 s on 8 vCPUs (AMD EPYC).", "r²SCAN relaxation of a fault, with single points of it and of the perfect crystal, in the DFT code (34 atoms): 269 s on 16 vCPUs (Intel Xeon).", "HSE06 single points on r²SCAN's structures, in the DFT code (34 atoms): 253 s on 16 vCPUs (AMD EPYC).", "PBEsol search for the perfect crystal's volume, in the DFT code (2 atoms): 4 s on 8 vCPUs (AMD EPYC).", "PBEsol single points on r²SCAN's structures, in the DFT code (34 atoms): 41 s on 16 vCPUs (AMD EPYC).", "LDA search for the perfect crystal's volume, in the DFT code (2 atoms): 4 s on 8 vCPUs (AMD EPYC).", "LDA single points on r²SCAN's structures, in the DFT code (34 atoms): 65 s on 16 vCPUs (Intel Xeon 6975P-C).", "TASK single points on r²SCAN's structures, in the DFT code (34 atoms): 177 s on 16 vCPUs (AMD EPYC)."]}